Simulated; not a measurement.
{"formula": "GdV2O4", "space_group": "C2", "property": "refractive index and optical absorption", "method": {"name": "r²SCAN+U by independent particles, moved to HSE06's gap, without excitons, local fields, phonons or spin–orbit coupling", "program": "dft", "known_error": "We have no test on magnets, and in our tests on 54 other crystals with direct gaps over 1.2 eV, it missed the refractive index measured below the gap by 3% on average."}, "notes": ["In a magnet one shift for all transitions is crude, and those within an ion's own shell, which colour many such crystals, are missing. r²SCAN+U misplaces the f levels of Gd, so the transitions from or to them are unreliable.", "HSE06 can hold up moments and open a false gap in a compound that is really a metal, as many with one d electron or a mixed valence are.", "The onsets share the error of HSE06's gap. In our tests on 44 magnetic insulators of 3d metals, HSE06 missed the measured gap, mostly an edge of absorption, by 0.7 eV on average, and was usually too wide.", "The remaining notes are on the crystal's structure and ground state.", "In our tests on oxides, the gap in r²SCAN with a U missed measured ones by 0.5 eV on average, and was about as often too wide as too narrow.", "r²SCAN+U can choose the wrong magnetic order, or give one to a crystal that really has none.", "With a U, an order of the d orbitals can distort a crystal far more than it really does."], "caution": "Some of these results are doubtful; see the notes after them.", "values": {"refractive_index_at_long_wavelengths": 2.6, "electronic_permittivity": 6.83, "refractive_index_at_589_nm": 1.29, "refractive_index_at_589_nm_by_polarisation": {"along a": 0.42, "along b": 1.24, "perpendicular to the ab plane": 2.21}, "birefringence_at_long_wavelengths": 0.729, "birefringence_at_589_nm": 1.793, "abbe_number": null, "onset_of_direct_absorption_at_1_per_μm_eV": 1.49, "onset_above_band_gap_eV": 0.0, "onset_of_direct_absorption_at_10_per_μm_eV": 1.54, "direct_absorption_at_589_nm_per_μm": 16, "efficiency_of_an_ideal_solar_cell_0.5_μm_thick_by_direct_absorption_percent": 28.0}, "structure": {"cell": {"a": 9.51, "b": 6.943, "c": 6.81, "beta": 134.21}, "sites": [["Gd", "2a", 0, 0, 0], ["Gd", "2b", 0, 0.2473, 0.5], ["V", "4c", 0.0063, 0.6254, 0.7544], ["V", "4c", 0.2478, 0.8696, 0.7538], ["O", "4c", 0.0019, 0.3365, 0.1851], ["O", "4c", 0.0021, 0.9128, 0.3186], ["O", "4c", 0.1827, 0.5818, 0.681], ["O", "4c", 0.1831, 0.6585, 0.1854]], "relaxed_in": "r²SCAN+U (U = 1 eV on V)", "starting_structure": "a calculated one from the Open Quantum Materials Database"}, "ground_state": {"method": "r²SCAN+U", "program": "dft", "energy_above_hull_meV_per_atom": 54, "magnetic_order": "antiferromagnetic", "kind_of_order_is_decided_in_this_method": false}, "notes_on_the_results": {"notes": ["Every transition is moved up by 0.67 eV, which makes the least direct gap 1.49 eV, as in HSE06. That is also its band gap.", "The transition across r²SCAN+U's least direct gap is weak: its Kane energy 2|p|²/m is 0.17 eV, as a mean over polarisations. No transition at that point up to 3.0 eV higher has a mean Kane energy of 1 eV. But absorption is strong just above that gap, so the transition across the least direct gap doesn't describe the edge.", "Some polarisation reaches 1 per μm at 1.49 eV, and at 1.62 eV all of them do, a spread of 0.13 eV. The first polarisation lies at 3° from a and the last perpendicular to the ab plane, 90° apart.", "Up to 8 eV, the mean ε₂, smoothed, has peaks of 15 at 1.7 eV, 0.72 at 2.5 eV and 2.2 at 4.9 eV.", "Light of 589 nm lies above the direct gap, so the index there is the real part of a complex one, which we haven't tested and which can change fast with the wavelength. The mean index rises by 0.3228 from 656 to 486 nm, for an Abbe number of 0.9, which doesn't count, since the crystal absorbs at or near those wavelengths.", "The mean indices, the absorption, its onsets and the efficiency are from n and k averaged over the three principal polarisations, whose permittivities are the eigenvalues of the complex tensor. The electronic permittivity is the mean of those eigenvalues in the static limit, and so needn't be the mean index squared. At 589 nm the three polarisations have indices of 0.42, 1.24 and 2.21, and coefficients 4πk/λ of 36, 9.9 and 2.5 per μm. The onsets that are given for single polarisations are for linear ones, which needn't be these. Where the polarisations differ much, a real film or powder can be far from their mean, depending on its grains' size and orientation. For the first polarisation, ε₁ is negative, and a flat face would reflect 66% of the light, so the coefficient says how fast light dies away inside the crystal, and not how much of a beam is absorbed. Strong transitions at lower photon energies push at least one polarisation's ε₁ near or below zero there. Local fields and those transitions' lifetimes would move and weaken that resonance, so the values at this wavelength are only rough.", "Sunlight (AM1.5G) offers 29.2 mA/cm² above the band gap of 1.49 eV, of which a film 500 nm thick on a mirror, with no reflection at its front, absorbs 25.5. With only the radiative loss of a perfect absorber with that gap, a film's efficiency would be 28.0%.", "The remaining notes are on the crystal's structure and ground state.", "The crystal's structure is within 0.1 Å of space group Fddd.", "The crystal's relaxation began in space group I4_1/amd with 14 atoms in the primitive cell, and didn't keep that symmetry.", "Against the structure on which the magnetic orders were first compared, the lowest one's relaxation strains the crystal by up to 3.4% and shifts atoms by up to 0.05 Å."]}, "run_times": {"this_property": ["HSE06 single point with band energies (28 atoms, 24 k-points, bands at 5 k-points, spin-polarised): 97 s on 16 vCPUs (AMD EPYC).", "r²SCAN+U single point with independent-particle optics, 2 runs (28 atoms, 140 k-points, spin-polarised): 9.1 min (1 k-point for the optics, 123 empty bands) and 98 min (163 empty bands) on 16 vCPUs (AMD EPYC).", "Together these used 29 vCPU-hours."]}}